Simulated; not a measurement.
{"formula": "Ba(AsF6)2", "space_group": "Pm-3m", "property": "phonon spectrum", "method": {"name": "harmonic phonons by finite displacements in r²SCAN", "program": "Our DFT code for the forces and phonopy 4.13 for the interpolation, with our own scripts for the force constants and sums", "known_error": "In our tests of r²SCAN, 11 of 136 crystals with a measured structure had an imaginary mode, and in 7 crystals whose lowest mode was at 20i to 73i cm⁻¹, VASP's lay within 9 cm⁻¹ of it."}, "notes": ["The force constants are from frozen waves at 4 distinct wavevectors, on a superlattice that is at least 20 Å across.", "The LO–TO splitting is from Born charges and ε∞ found by perturbation theory in our DFT code with r²SCAN.", "The zone's boundary is listed only where a wave doubles the cell.", "The dispersion's lines are in the reciprocal axes of the conventional cell, and run from Γ up to the wave that doubles the primitive cell. A point with * is interpolated, which is least sure for the lowest branches, and can make a real mode imaginary. At ζ = 0 the longitudinal modes have their shift for that direction. Only the lowest and the highest modes are listed, and … stands for the rest.", "A negative frequency is an imaginary one.", "The remaining notes are on the crystal's structure and ground state.", "The gap of a halide in r²SCAN is typically 25 to 35% too narrow, by our tests."], "caution": "Some of these results are doubtful; see the notes after them.", "values": {"has_imaginary_modes": true, "most_imaginary_frequency_cm-1": -82, "most_imaginary_at": "Γ", "highest_frequency_cm-1": 773, "optical_frequencies_at_gamma_cm-1": [-82, -82, -70, -69, -69, -69, -69, -69, -69, -60, -60, -60, -57, -57, -57, -48, -20, -20, -20, 18, 18, 18, 22, 22, 41, 41, 41, 51, 51, 51, 51, 51, 68, 68, 68, 75, 75, 75, 88, 88, 88, 90, 91, 91, 91, 94, 94, 94, 107, 107, 107, 115, 115, 119, 119, 119, 119, 217, 217, 219, 220, 220, 220, 228, 228, 228, 229, 229, 229, 234, 234, 234, 236, 236, 236, 241, 241, 251, 251, 251, 269, 345, 345, 345, 348, 348, 348, 348, 348, 348, 351, 351, 351, 358, 358, 358, 358, 358, 359, 359, 359, 359, 365, 365, 365, 365, 365, 365, 371, 371, 373, 373, 373, 375, 375, 375, 377, 391, 391, 391, 394, 394, 394, 402, 402, 402, 409, 409, 417, 489, 489, 502, 502, 502, 521, 521, 521, 525, 525, 525, 547, 547, 547, 588, 588, 608, 622, 622, 622, 636, 636, 636, 663, 721, 721, 725, 725, 725, 725, 730, 730, 730, 733, 733, 733, 735, 735, 735, 742, 742, 742, 749, 749, 749, 759, 773, 773], "frequencies_at_zone_boundary_cm-1": {"X": [-79, -79, -74, -71, -68, -68, -63, -63, -58, -58, -55, -55, -53, -49, -45, -42, -26, -26, -26, -10, -10, 16, 16, 25, 27, 35, 38, 43, 46, 46, 46, 50, 51, 52, 68, 68, 70, 70, 74, 74, 77, 78, 80, 80, 82, 82, 86, 87, 92, 92, 99, 102, 102, 108, 110, 115, 115, 117, 117, 138, 217, 220, 220, 222, 223, 223, 225, 227, 227, 231, 231, 232, 233, 233, 233, 236, 236, 237, 237, 240, 249, 249, 254, 267, 345, 346, 346, 347, 349, 349, 349, 349, 349, 351, 351, 351, 354, 354, 354, 356, 360, 360, 361, 362, 362, 362, 363, 364, 366, 368, 370, 370, 370, 372, 374, 374, 381, 381, 381, 387, 390, 390, 394, 394, 399, 399, 399, 402, 404, 407, 408, 416, 490, 491, 499, 502, 502, 521, 521, 523, 524, 525, 525, 545, 545, 569, 576, 586, 612, 619, 628, 628, 632, 632, 654, 657, 722, 724, 724, 727, 727, 728, 728, 731, 731, 731, 736, 736, 737, 737, 738, 738, 745, 745, 751, 751, 753, 762, 770, 771], "M": [-75, -72, -72, -71, -67, -60, -60, -58, -57, -55, -52, -52, -48, -48, -37, -37, -32, -20, -20, -14, 19, 31, 31, 32, 35, 38, 43, 43, 43, 46, 46, 52, 52, 53, 62, 63, 69, 73, 73, 74, 74, 76, 78, 83, 86, 86, 87, 87, 88, 90, 93, 96, 97, 97, 97, 106, 106, 116, 126, 132, 220, 222, 222, 222, 225, 226, 226, 227, 227, 230, 231, 231, 232, 233, 234, 234, 235, 235, 237, 241, 247, 251, 251, 265, 347, 348, 348, 348, 349, 350, 350, 350, 352, 352, 352, 353, 353, 353, 353, 353, 354, 357, 357, 358, 362, 363, 363, 365, 368, 368, 368, 369, 372, 377, 379, 379, 387, 387, 388, 388, 391, 391, 391, 395, 397, 399, 399, 400, 400, 400, 402, 416, 492, 493, 500, 500, 503, 522, 523, 523, 523, 523, 524, 544, 556, 568, 568, 576, 618, 622, 622, 630, 642, 643, 643, 650, 725, 726, 726, 726, 730, 732, 732, 733, 733, 734, 734, 736, 736, 739, 743, 743, 745, 746, 747, 747, 748, 760, 764, 764], "R": [-67, -67, -61, -61, -61, -60, -60, -60, -54, -54, -54, -53, -53, -53, -32, -32, -5, 13, 15, 15, 15, 29, 29, 29, 34, 34, 34, 56, 56, 57, 57, 57, 62, 62, 63, 63, 63, 70, 70, 70, 74, 74, 74, 79, 81, 85, 85, 85, 89, 89, 89, 91, 91, 91, 94, 94, 94, 115, 126, 126, 223, 223, 224, 224, 224, 228, 228, 228, 230, 230, 230, 230, 231, 231, 231, 232, 232, 238, 238, 238, 249, 249, 249, 264, 350, 350, 350, 351, 351, 351, 351, 351, 351, 351, 352, 352, 352, 355, 355, 355, 355, 355, 355, 357, 357, 357, 357, 357, 372, 372, 374, 374, 374, 389, 389, 389, 389, 389, 389, 390, 390, 390, 392, 392, 392, 393, 393, 397, 397, 397, 397, 416, 494, 494, 500, 500, 500, 522, 522, 522, 524, 524, 524, 554, 554, 565, 565, 565, 628, 628, 628, 631, 640, 640, 640, 642, 730, 730, 733, 733, 733, 734, 734, 734, 735, 735, 735, 736, 736, 736, 739, 743, 744, 744, 744, 744, 744, 758, 758, 758]}, "dispersion_cm-1": {"(ζ, 0, 0)": {"ζ = 0": [-82, -82, -70, -69, -69, -69, -69, -69, -69, -60, -60, -60, -57, -57, -50, -48, -20, -20, -20, 0, 0, 0, 18, 18, 22, 22, 22, 41, 41, 41, 51, 51, 51, "…", 744, 749, 749, 759, 768, 773, 773], "ζ = 1/4*": [-81, -80, -71, -70, -69, -69, -64, -64, -64, -62, -62, -57, -57, -54, -50, -45, -23, -14, -14, -9, -9, "…", 747, 747, 757, 769, 769, 772], "ζ = 1/2": [-79, -79, -74, -71, -68, -68, -63, -63, -57, -57, -55, -55, -53, -49, -45, -42, -26, -26, -26, -10, -10, "…", 751, 753, 762, 770, 771]}, "(ζ, ζ, 0)": {"ζ = 0": [-82, -82, -70, -69, -69, -69, -69, -69, -69, -60, -60, -60, -57, -57, -50, -48, -20, -20, -20, 0, 0, 0, 18, 18, 22, 22, 22, 41, 41, 41, 51, 51, 51, "…", 744, 749, 749, 759, 768, 773, 773], "ζ = 1/4*": [-79, -78, -70, -70, -65, -65, -64, -63, -63, -59, -57, -57, -55, -55, -51, "…", 749, 754, 766, 767, 769], "ζ = 1/2": [-75, -72, -72, -71, -67, -60, -60, -58, -57, -55, -52, -52, -48, -48, -37, -37, -32, -20, -20, -14, "…", 746, 747, 747, 748, 760, 764, 764]}, "(ζ, ζ, ζ)": {"ζ = 0": [-82, -82, -70, -69, -69, -69, -69, -69, -69, -60, -60, -60, -57, -57, -50, -48, -20, -20, -20, 0, 0, 0, 18, 18, 22, 22, 22, 41, 41, 41, 51, 51, 51, "…", 744, 749, 749, 759, 768, 773, 773], "ζ = 1/4*": [-77, -77, -66, -66, -66, -64, -64, -64, -59, -57, -57, -55, -55, -54, -52, -36, -19, -19, 12, 12, 18, 22, "…", 744, 748, 748, 752, 764, 766, 766], "ζ = 1/2": [-67, -67, -61, -61, -61, -60, -60, -60, -54, -54, -54, -53, -53, -53, -32, -32, -5, 13, 15, 15, 15, 29, 29, 29, 34, 34, 34, 56, 56, 57, 57, 57, 62, 62, 63, 63, 63, "…", 739, 743, 744, 744, 744, 744, 744, 758, 758, 758]}}, "density_of_states": {"bin_width_cm-1": 40, "percent_of_modes": [4, 8, 9, 1, 0, 11, 2, 0, 11, 13, 2, 0, 3, 4, 2, 3, 1, 0, 12, 2], "percent_imaginary": 10.8}, "mean_frequency_cm-1": null, "zero_point_energy_meV_per_atom": null, "vibrational_entropy_J_per_K_mol_atoms": null, "isochoric_heat_capacity_J_per_K_mol_atoms": null}, "structure": {"cell": {"a": 10.106}, "sites": [["Ba", "1a", 0, 0, 0], ["Ba", "3d", 0.5, 0, 0], ["As", "8g", 0.2492, 0.2492, 0.2492], ["F", "24m", 0.1292, 0.1292, 0.2983], ["F", "24m", 0.3586, 0.3586, 0.1833]], "relaxed_in": "r²SCAN", "starting_structure": "a calculated one from the Materials Project"}, "ground_state": {"method": "r²SCAN", "program": "our DFT code", "energy_above_hull_meV_per_atom": 57, "magnetic_order": "none"}, "notes_on_the_results": {"notes": ["There are imaginary modes at 4 of the 4 wavevectors that were calculated. The lowest calculated mode is 82i cm⁻¹ at Γ. It has 100% of its kinetic energy on F. F moves furthest. So the crystal would distort at 0 K, unless zero-point motion prevents it. Heat can make such a structure stable, which harmonic phonons can't show.", "The optical frequencies at Γ are without the shift of the longitudinal modes, which takes none above the highest.", "The sums over the modes don't count as values, since they need every mode to be real. With every imaginary mode, which is 10.8% of all, taken as a real one of the same size, the sums over the zone give a mean frequency of 325 cm⁻¹, a zero-point energy of 60.5 meV per atom, and at 298 K an entropy of 27.1 and a heat capacity of 19.5 J/(K·mol of atoms). The lowest gap in the spectrum runs from 138 to 217 cm⁻¹.", "The remaining notes are on the crystal's structure and ground state.", "The crystal lies 57 meV per atom above another structure of this formula, one built by analogy with a form of BaSb₂F₁₂, in space group C2."]}, "run_times": {"this_property": ["Our DFT code, r²SCAN single point (60 atoms, 16 k-points): 66 s on 4 vCPUs (Intel Xeon).", "Our DFT code, r²SCAN single point, 44 runs: from 53 s (60 atoms, 16 k-points) to 3.0 min (120 atoms, 8 k-points) on 16 vCPUs (Intel Xeon), summing to 77 min.", "Our DFT code, r²SCAN DFPT permittivity and Born charges with their ground state (60 atoms, 3×3×3 k-mesh, further k-points of its own for the field's response): 24 s on 16 vCPUs (AMD EPYC 9R45).", "phonopy, phonon spectrum and thermal properties from given force constants (60 atoms): 8 s on 4 vCPUs (AMD EPYC).", "phonopy, phonon density of states from given force constants (60 atoms): 4 s on 4 vCPUs (AMD EPYC).", "phonopy, phonon dispersion from given force constants (60 atoms): 3 s on 4 vCPUs (AMD EPYC).", "Together these used 21 vCPU-hours."]}}